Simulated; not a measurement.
{"property": "XPS core-level shifts at a defect", "host": "monoclinic HfO₂", "formula": "HfO2", "space_group": "P2_1/c", "defect": "N on a site of O next to Zr on a site of Hf", "symbol": "N_O–Zr_Hf(-1)", "charge": -1, "series": ["Core-level shifts of N in monoclinic HfO₂", "Core-level shifts of Zr in monoclinic HfO₂", "Core-level shifts of the host's atoms around a guest on a site of O next to Zr on a site of Hf in monoclinic HfO₂"], "method": "Every value is calculated by DFT, and not measured, in the plane-wave PAW program VASP 6.6.1. The cell has 144 sites, on a lattice from r²SCAN in our DFT code, with one mean-value k-point, a cutoff of 410 eV and the PAW files Hf_sv_GW, N, O and Zr_sv. The start is the lowest state of this charge in an earlier search of many sites, shapes and spins, in r²SCAN and HSE06. Its relaxation is in the meta-GGA r²SCAN, as a closed shell. That state's bonds, charges and core levels are used to choose at most three atoms, within 5.5 Å of the defect. On that structure, r²SCAN, the screened hybrid HSE06 and the GGA PBEsol give each one's binding energy as the difference of two total energies (ΔSCF), without and with a whole core hole. Its electron leaves the cell, the valence electrons relax, and the atoms and the other core electrons are held. The hole has no spin, and there is no spin–orbit coupling. Such an energy holds a constant of the PAW file, so only its shift is given, from a reference in the same supercell. Our own code aligns each cell with the perfect one by its far atoms' core levels, and takes out the potential of a charged defect's images, as Kumagai and Oba's point charges (Phys. Rev. B 89, 195205) in the crystal's calculated static permittivity. Bader charges are from critic2, with the smooth valence density summed in the whole density's basins, so they can differ from all-electron ones. The warm-ups start from neutral atoms' density, which in a charged cell draws a harmless warning from VASP's mixer (BRMIX).", "definitions": "A positive shift is to a higher binding energy. It's that between two peaks of one sample, with one Fermi level, in the limit of few defects. A defect that moves the Fermi level also moves all the peaks together, which isn't counted. A charged defect's own potential is counted, with no screening by free carriers or by a nearby defect of the other sign. The initial-state part is from the Kohn–Sham core level in the ground state, and the screening part is the rest, which is negative where the electrons screen the hole better than at the reference. The final state is the one that an SCF with a closed shell reached, and there are no satellites, widths or intensities. Few atoms lie beside a dilute defect, so a shift doesn't show that its peak could be seen. A small v is a vacancy.", "lab_check": "This method missed its lab check, whose mark was a mean miss of 25%. On 36 shifts of a host's atom with one or two known bonds changed, r²SCAN's mean miss was 0.63 eV, or 56% of the measured shifts' mean size (59% in HSE06 and 52% in PBEsol). Of the 34 that were measured at 0.3 eV or more, it gave 33 the right sign and 1 almost no shift, but it gave the smaller shift of Si–H in silicon the wrong sign. All are lines of O, C, Si, Ge or As, so no metal's line was checked, and none was measured at a lone defect in a bulk crystal. They are of the same bond at a surface, at an interface or in a film, where its strain, screening and charge differ. Our shift was too large in 13 of the 14 where our defect was charged (mostly O–H), and too small in 15 of the 22 where it was neutral. On 6 shifts between two forms of a guest, mostly in heavily doped or implanted samples, r²SCAN's mean miss was 2.55 eV (89%), with every sign right. Most of that miss is from two shifts in SiO₂ between forms of opposite charge, which it made about 2.5 times too large.", "known_error": "In our tests in r²SCAN, a cell about twice as large moved 35 shifts at 16 charged defects by a mean 0.02 eV (1.5% of their mean size) and at most 0.08, and 12 shifts at 6 neutral ones by a mean 0.04 eV (6%) and at most 0.15, at a deep defect in silicon. A cutoff of 600 eV with harder PAW files for the light elements moved 20 shifts by a mean 0.01 eV (0.7%). Like atoms' core levels in the perfect cells differ by up to 0.04 eV, and mostly by under 0.01, so a shift of under 0.1 eV means little. Searching 61 defects again, with three times the random moves, found a lower state at 7 of their 183 stable charges (4%).", "notes": ["In our tests on a few gas molecules, this PAW file for Hf, with its frozen core, made Hf 4f shifts from the HfO₂ molecule's line about 0.3 eV (19%) larger than all-electron ΔSCF's in PySCF."], "lines": [{"line": "N 1s", "atom": "N1", "which": "the defect's own N", "neighbours_in_r²SCAN": "3 Hf at 2.10 to 2.16 Å, 1 Zr at 2.17 Å and 4 O at 2.58 to 2.70 Å", "Bader_charge_in_r²SCAN_e": -1.69, "against": "the line of N_O(-1) in the same crystal", "shift_eV": {"r²SCAN": 0.01, "HSE06": 0.01, "PBEsol": 0.01}, "agreement_between_methods": "The three methods agree that it's within 0.1 eV of zero. They span 0.00 eV.", "parts_in_r²SCAN_eV": {"initial_state": 0.04, "screening": -0.03}, "alignment_and_images_included_in_r²SCAN_eV": 0.01, "reference_sites_in_r²SCAN": [{"neighbours": "4 Hf at 2.10 to 2.17 Å and 4 O at 2.57 to 2.70 Å", "Bader_charge_e": -1.7}]}, {"line": "Zr 3d", "atom": "Zr2", "which": "the defect's own Zr", "neighbours_in_r²SCAN": "6 O at 2.06 to 2.28 Å and 1 N at 2.17 Å", "Bader_charge_in_r²SCAN_e": 2.61, "against": "the line of Zr_Hf(0) in the same crystal", "shift_eV": {"r²SCAN": -0.7, "HSE06": -0.72, "PBEsol": -0.64}, "agreement_between_methods": "The three methods agree on the sign. They span 0.08 eV, or 12% of their mean size.", "parts_in_r²SCAN_eV": {"initial_state": -0.57, "screening": -0.13}, "alignment_and_images_included_in_r²SCAN_eV": -0.19, "reference_sites_in_r²SCAN": [{"neighbours": "7 O at 2.05 to 2.26 Å", "Bader_charge_e": 2.66}]}, {"line": "Hf 4f", "atom": "Hf6", "which": "the Hf whose bonds the defect changes most, or one of several such, which is on or near a site of its own, 2.1 Å from the nearest part of the defect", "neighbours_in_r²SCAN": "6 O at 2.06 to 2.26 Å and 1 N at 2.12 Å", "Bader_charge_in_r²SCAN_e": 2.6, "against": "the line of Hf in the perfect crystal", "shift_eV": {"r²SCAN": -0.64, "HSE06": -0.66, "PBEsol": -0.59}, "agreement_between_methods": "The three methods agree on the sign. They span 0.07 eV, or 11% of their mean size.", "parts_in_r²SCAN_eV": {"initial_state": -0.53, "screening": -0.11}, "alignment_and_images_included_in_r²SCAN_eV": -0.16, "reference_sites_in_r²SCAN": [{"neighbours": "7 O at 2.04 to 2.25 Å", "Bader_charge_e": 2.65}]}], "structure_in_r²SCAN": {"shape": "One N lies on a 4-fold site of O, with 3 Hf at 2.10 to 2.16 Å, 1 Zr at 2.17 Å and 4 O at 2.58 to 2.70 Å. One Zr lies on a 7-fold site of Hf, with 6 O at 2.06 to 2.28 Å and 1 N at 2.17 Å. Those two atoms are 2.17 Å apart. The site of O that holds N is of kind 1 of 2, which has 4 Hf at 2.14 to 2.25 Å in the perfect crystal.", "largest_force_eV_per_Å": 0.03, "triplet_above_the_closed_shell_at_this_structure_and_k_point_eV": 4.44, "nearest_and_most_shifted_atoms": {"columns": "atom, x, y and z (Å from the defect's middle), Bader charge (e), and initial-state shift (eV; Hf 4f, N 1s, O 1s and Zr 3d) from its own site in the perfect crystal, or for one of the defect's own atoms from its reference", "rows": ["N1 0.550 -0.508 0.788 -1.69 +0.04", "Zr2 -0.550 0.508 -0.788 +2.61 -0.57", "O3 -1.826 -0.963 -0.110 -1.29 -0.34", "Hf4 1.181 0.936 2.181 +2.60 -0.53", "O5 -2.317 1.623 -1.100 -1.30 -0.27", "Hf6 -0.985 -1.600 1.764 +2.60 -0.53", "Hf7 1.595 -2.007 -0.363 +2.61 -0.43", "O8 0.056 2.076 0.581 -1.35 -0.28", "O9 -1.339 -0.148 -2.720 -1.30 -0.24", "O10 1.015 -0.593 -1.865 -1.35 -0.23", "O11 0.520 2.093 -2.037 -1.36 -0.20", "O12 0.114 -0.581 3.452 -1.35 -0.24", "O13 0.056 -3.217 0.594 -1.35 -0.26", "O14 2.935 -0.120 2.500 -1.30 -0.23", "O15 2.399 -2.736 1.502 -1.29 -0.24", "O16 3.376 -0.989 -0.126 -1.29 -0.20", "Hf17 -3.489 -2.071 -0.382 +2.64 -0.28", "O18 -2.740 -2.732 1.489 -1.30 -0.31", "O19 2.802 -3.573 -1.109 -1.30 -0.33"]}, "references": {"N_O(-1)": "One N lies on a 4-fold site of O, with 4 Hf at 2.10 to 2.17 Å and 4 O at 2.57 to 2.70 Å. The site of O that holds N is of kind 1 of 2, which has 4 Hf at 2.14 to 2.25 Å in the perfect crystal.", "Zr_Hf(0)": "One Zr lies on a 7-fold site of Hf, with 7 O at 2.05 to 2.26 Å."}, "primitive_cell_Å": ["5.1136 0.0000 -0.0068", "0.0000 5.1816 0.0000", "-0.8647 0.0000 5.2237"], "supercell_matrix": [[-1, 2, -1], [1, 2, 1], [2, -1, -1]], "nearest_image_Å": 12.4}, "run_times": ["r²SCAN relaxation in VASP, with core levels and a triplet's single point, 3 runs (144 atoms): 472 to 832 s each on 16 vCPUs (AMD EPYC, Intel Xeon).", "r²SCAN relaxation of the perfect cell in VASP, with core levels and Bader charges (144 atoms): 341 s on 16 vCPUs (AMD EPYC).", "r²SCAN single point in VASP, and its Bader charges in critic2, 4 runs (144 atoms): 203 to 274 s each on 16 vCPUs (AMD EPYC, Intel Xeon).", "r²SCAN single points without a core hole and with each, in VASP, from a semilocal warm-up, 5 runs (144 atoms): 404 to 1,005 s each on 16 vCPUs (AMD EPYC, Intel Xeon).", "HSE06 single point without a core hole, in VASP, from a semilocal warm-up, 4 runs (144 atoms): 1,096 to 2,253 s each on 16 vCPUs (AMD EPYC, Intel Xeon).", "HSE06 single point with a core hole, in VASP, from a semilocal warm-up, 8 runs (144 atoms): 1,254 to 2,040 s each on 16 vCPUs (AMD EPYC, Intel Xeon).", "PBEsol single points without a core hole and with each, in VASP, from a semilocal warm-up, 5 runs (144 atoms): 370 to 820 s each on 16 vCPUs (AMD EPYC).", "PBEsol single point without a core hole, in VASP, from a semilocal warm-up (144 atoms): 222 s on 16 vCPUs (AMD EPYC)."]}